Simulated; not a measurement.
{"formula": "Ca3Ni2Pd7", "space_group": "R-3m", "property": "Bader charges", "method": {"name": "r²SCAN, with Bader's analysis of the density", "program": "our DFT code", "known_error": "In our tests on over 100 crystals, our DFT code's and VASP's mean charges of an element differed by 0.01 e in the median, and by about 0.3 e at most, in perchlorates, where our DFT code's match a calculation with all the electrons."}, "notes": ["Sites are numbered by element in the order of the structure's list, and are given only where an element's atoms differ by 0.05 e or more.", "A Bader charge is not an oxidation state: in a salt it's usually smaller, and in an alloy it also counts how the atoms share the space.", "Our own script averages the atoms' charges, and gives any maximum of the density on a bond between two like atoms of a non-metal or metalloid to those atoms.", "Electrons between the atoms, as in an electride, count as an atom's unless the density has a maximum there.", "The remaining notes are on the crystal's structure and ground state.", "r²SCAN can give a metal moments that are too large, or that the real one lacks, and can choose the wrong order."], "caution": "The crystal's structure or ground state is in some doubt; see the notes after the results.", "structure": {"cell": {"a": 5.365, "c": 25.41}, "sites": [["Ca", "3a", 0, 0, 0], ["Ca", "6c", 0, 0, 0.1395], ["Ni", "6c", 0, 0, 0.333], ["Pd", "3b", 0, 0, 0.5], ["Pd", "18h", 0.1659, 0.8341, 0.2544]], "relaxed_in": "r²SCAN", "starting_structure": "a calculated one from the Open Quantum Materials Database"}, "values": {"mean_charges_e": {"Ca": 1.4, "Ni": 0.05, "Pd": -0.62}, "charges_of_unlike_sites_e": {"Ca1": 1.44, "Ca2": 1.38, "Pd1": -0.68, "Pd2": -0.6}, "mean_basin_volumes_Å3": {"Ca": 13.6, "Ni": 13.6, "Pd": 20.4}}, "ground_state": {"method": "r²SCAN", "program": "our DFT code", "energy_above_hull_meV_per_atom": 64, "magnetic_order": "antiferromagnetic", "kind_of_order_is_decided_in_this_method": false}, "notes_on_the_results": {"notes": ["The remaining notes are on the crystal's structure and ground state.", "The magnetic order is undecided, since the lowest states are too close to rank with confidence."]}, "run_times": {"this_property": ["Our DFT code, r²SCAN single point with Bader charges (24 atoms, 256 k-points, spin-polarised): 1.7 min on 16 vCPUs (Intel Xeon)."]}}